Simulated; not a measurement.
{"formula": "Sc(HCO2)3", "space_group": "R-3c", "property": "phonon spectrum", "method": {"name": "harmonic phonons by finite displacements in r²SCAN+rVV10", "program": "The DFT code for the forces and phonopy 4.13 for the interpolation, with our own scripts for the force constants and sums", "known_error": "In our tests of r²SCAN on insulators without moments, the highest optical frequency at Γ, without any longitudinal shift, was typically 1.3% from the measured one (91 crystals) and the entropy at 298 K 1.2% (62), with nine in ten within about 6 and 4%, but one soft polar mode was 30% too low."}, "notes": ["The force constants are from frozen waves at 4 distinct wavevectors, on a superlattice that is at least 13 Å across.", "The LO–TO splitting is from Born charges and ε∞ found by perturbation theory with r²SCAN.", "The optical frequencies at Γ are without the shift of the longitudinal modes.", "The sums over the modes are given whether or not the crystal survives to each temperature, and leave out anharmonicity and thermal expansion.", "An instability between the calculated wavevectors could be missed, as could a weak one to a uniform strain.", "The Debye temperature is that of a Debye spectrum with the same mean frequency, and can lie far from the usual one, which rests on the sound waves.", "The dispersion's lines are in the reciprocal axes of the conventional cell, and run from Γ up to the wave that doubles the primitive cell. A point with * is interpolated, which is least sure for the lowest branches, and can make a real mode imaginary. At ζ = 0 the longitudinal modes have their shift for that direction.", "Wavevectors q are in the reciprocal axes of the conventional cell. After ≡ comes the shortest equivalent one.", "The remaining notes are on the crystal's structure and ground state.", "The gap in r²SCAN+rVV10 is typically 20 to 30% too narrow, by our tests."], "values": {"has_imaginary_modes": false, "highest_frequency_cm-1": 3063, "optical_frequencies_at_gamma_cm-1": [63, 63, 77, 77, 90, 96, 100, 110, 110, 136, 159, 159, 169, 169, 181, 186, 189, 189, 201, 201, 216, 236, 238, 268, 268, 269, 269, 293, 293, 322, 322, 344, 348, 363, 363, 379, 379, 390, 401, 737, 737, 740, 740, 752, 758, 1055, 1058, 1058, 1062, 1063, 1063, 1396, 1402, 1402, 1405, 1406, 1406, 1407, 1413, 1413, 1416, 1416, 1417, 1553, 1553, 1554, 1571, 1571, 1696, 3059, 3059, 3059, 3060, 3060, 3060], "highest_longitudinal_frequency_at_gamma_cm-1": 3062, "frequencies_at_zone_boundary_cm-1": {"q = (0, 1/2, 1) ≡ (1/2, 1/2, 0)": [33, 51, 52, 66, 67, 74, 77, 81, 85, 105, 117, 125, 127, 142, 162, 165, 166, 179, 190, 191, 197, 199, 204, 214, 239, 240, 263, 269, 273, 283, 283, 294, 297, 313, 335, 357, 366, 369, 390, 392, 414, 459, 735, 737, 739, 741, 757, 761, 1057, 1059, 1059, 1060, 1061, 1063, 1397, 1400, 1400, 1402, 1407, 1407, 1410, 1410, 1412, 1417, 1417, 1439, 1550, 1550, 1555, 1569, 1578, 1714, 3059, 3059, 3059, 3060, 3060, 3063], "q = (1/2, 0, 1/2)": [46, 46, 63, 63, 71, 71, 90, 90, 96, 96, 119, 119, 131, 131, 166, 166, 174, 174, 184, 184, 193, 193, 211, 211, 239, 239, 274, 274, 275, 275, 295, 295, 313, 313, 353, 353, 370, 370, 387, 387, 430, 430, 737, 737, 739, 739, 758, 758, 1057, 1057, 1060, 1060, 1063, 1063, 1400, 1400, 1402, 1402, 1406, 1406, 1413, 1413, 1415, 1415, 1418, 1418, 1559, 1559, 1565, 1565, 1676, 1676, 3059, 3059, 3060, 3060, 3061, 3061], "q = (0, 0, 3/2) ≡ (0, 1, 1/2)": [52, 52, 74, 74, 74, 74, 87, 87, 87, 87, 130, 130, 135, 135, 160, 160, 160, 160, 193, 193, 193, 193, 206, 206, 245, 245, 280, 280, 280, 280, 293, 293, 293, 293, 340, 340, 396, 396, 396, 396, 419, 419, 737, 737, 737, 737, 760, 760, 1060, 1060, 1060, 1060, 1060, 1060, 1400, 1400, 1400, 1400, 1407, 1407, 1411, 1411, 1411, 1411, 1418, 1418, 1565, 1565, 1565, 1565, 1645, 1645, 3059, 3059, 3059, 3059, 3062, 3062]}, "dispersion_cm-1": {"(ζ, 0, 0)": {"ζ = 0": [0, 0, 0, 63, 64, 77, 77, 90, 96, 100, 110, 111, 136, 159, 160, 169, 169, 181, 186, 189, 189, 201, 201, 216, 236, 238, 268, 268, 269, 286, 293, 293, 322, 322, 344, 348, 363, 364, 379, 390, 401, 460, 737, 737, 740, 743, 752, 758, 1055, 1058, 1058, 1062, 1063, 1063, 1396, 1402, 1402, 1405, 1406, 1407, 1412, 1413, 1413, 1416, 1417, 1435, 1553, 1553, 1554, 1571, 1573, 1696, 3059, 3059, 3059, 3060, 3060, 3062], "ζ = 3/4*": [43, 48, 60, 61, 64, 70, 77, 83, 86, 109, 116, 122, 132, 151, 158, 158, 164, 181, 190, 193, 195, 203, 204, 215, 240, 244, 264, 266, 275, 278, 285, 290, 299, 302, 334, 361, 367, 370, 388, 408, 415, 448, 736, 737, 739, 741, 757, 762, 1058, 1058, 1059, 1061, 1062, 1062, 1397, 1400, 1400, 1402, 1405, 1407, 1410, 1411, 1413, 1416, 1417, 1440, 1547, 1550, 1558, 1571, 1572, 1719, 3059, 3059, 3059, 3060, 3060, 3063], "ζ = 3/2": [33, 51, 52, 66, 67, 74, 77, 81, 85, 105, 117, 125, 127, 142, 162, 165, 166, 179, 190, 191, 197, 199, 204, 214, 239, 240, 263, 269, 273, 283, 283, 294, 297, 313, 335, 357, 366, 369, 390, 392, 414, 459, 735, 737, 739, 741, 757, 761, 1057, 1059, 1059, 1060, 1061, 1063, 1397, 1400, 1400, 1402, 1407, 1407, 1410, 1410, 1412, 1417, 1417, 1439, 1550, 1550, 1555, 1569, 1578, 1714, 3059, 3059, 3059, 3060, 3060, 3063]}, "(ζ, ζ, 0)": {"ζ = 0": [0, 0, 0, 63, 64, 77, 77, 90, 96, 100, 110, 111, 136, 159, 160, 169, 169, 181, 186, 189, 189, 201, 201, 216, 236, 238, 268, 268, 269, 286, 293, 293, 322, 322, 344, 348, 363, 364, 379, 390, 401, 460, 737, 737, 740, 743, 752, 758, 1055, 1058, 1058, 1062, 1063, 1063, 1396, 1402, 1402, 1405, 1406, 1407, 1412, 1413, 1413, 1416, 1417, 1435, 1553, 1553, 1554, 1571, 1573, 1696, 3059, 3059, 3059, 3060, 3060, 3062], "ζ = 1/3*": [32, 48, 57, 60, 66, 71, 76, 80, 87, 104, 113, 115, 128, 152, 160, 163, 169, 180, 188, 192, 197, 198, 203, 214, 239, 239, 266, 268, 273, 281, 283, 296, 301, 314, 338, 357, 367, 368, 387, 394, 411, 459, 736, 737, 739, 741, 758, 760, 1057, 1058, 1060, 1060, 1062, 1063, 1396, 1400, 1401, 1402, 1407, 1407, 1410, 1412, 1412, 1417, 1417, 1439, 1547, 1551, 1558, 1566, 1577, 1713, 3059, 3059, 3059, 3060, 3060, 3063], "ζ = 1/2": [33, 51, 52, 66, 67, 74, 77, 81, 85, 105, 117, 125, 127, 142, 162, 165, 166, 179, 190, 191, 197, 199, 204, 214, 239, 240, 263, 269, 273, 283, 283, 294, 297, 313, 335, 357, 366, 369, 390, 392, 414, 459, 735, 737, 739, 741, 757, 761, 1057, 1059, 1059, 1060, 1061, 1063, 1397, 1400, 1400, 1402, 1407, 1407, 1410, 1410, 1412, 1417, 1417, 1439, 1550, 1550, 1555, 1569, 1578, 1714, 3059, 3059, 3059, 3060, 3060, 3063]}, "(0, 0, ζ)": {"ζ = 0": [0, 0, 0, 63, 63, 77, 77, 90, 96, 100, 110, 110, 136, 159, 159, 169, 169, 181, 186, 189, 189, 201, 201, 230, 236, 238, 268, 268, 269, 269, 293, 293, 322, 322, 344, 363, 363, 379, 379, 390, 401, 454, 737, 737, 740, 740, 752, 758, 1055, 1058, 1058, 1062, 1063, 1063, 1402, 1402, 1405, 1406, 1406, 1407, 1413, 1413, 1415, 1416, 1416, 1417, 1553, 1553, 1571, 1571, 1696, 1746, 3059, 3059, 3059, 3060, 3060, 3060], "ζ = 3/4*": [44, 44, 63, 66, 66, 68, 73, 81, 81, 113, 113, 129, 130, 158, 158, 164, 165, 165, 192, 192, 199, 199, 200, 215, 238, 244, 271, 271, 274, 274, 289, 289, 304, 304, 333, 368, 368, 380, 382, 417, 417, 422, 736, 736, 741, 741, 756, 761, 1057, 1058, 1058, 1062, 1062, 1062, 1397, 1397, 1403, 1405, 1405, 1406, 1410, 1410, 1415, 1415, 1418, 1431, 1551, 1551, 1572, 1572, 1590, 1732, 3059, 3059, 3059, 3060, 3060, 3062], "ζ = 3/2": [52, 52, 74, 74, 74, 74, 87, 87, 87, 87, 130, 130, 135, 135, 160, 160, 160, 160, 193, 193, 193, 193, 206, 206, 245, 245, 280, 280, 280, 280, 293, 293, 293, 293, 340, 340, 396, 396, 396, 396, 419, 419, 737, 737, 737, 737, 760, 760, 1060, 1060, 1060, 1060, 1060, 1060, 1400, 1400, 1400, 1400, 1407, 1407, 1411, 1411, 1411, 1411, 1418, 1418, 1565, 1565, 1565, 1565, 1645, 1645, 3059, 3059, 3059, 3059, 3062, 3062]}}, "density_of_states": {"bin_width_cm-1": 200, "percent_of_modes": [28, 23, 3, 8, 0, 8, 2, 19, 2, 0, 0, 0, 0, 0, 0, 8]}, "mean_frequency_cm-1": 828, "mean_frequency_by_element_cm-1": {"Sc": 276, "H": 1646, "C": 922, "O": 464}, "debye_temperature_of_the_mean_frequency_K": 1588, "widest_gap_cm-1": 1313, "branch_groups": [{"branches": 26, "range_cm-1": [0, 245], "kinetic_energy_percent": {"O": 69, "C": 16, "Sc": 10}}, {"branches": 8, "range_cm-1": [263, 322], "kinetic_energy_percent": {"O": 55, "C": 24, "H": 19}}, {"branches": 8, "range_cm-1": [329, 460], "kinetic_energy_percent": {"O": 45, "Sc": 39, "C": 12}}, {"branches": 4, "range_cm-1": [735, 743], "kinetic_energy_percent": {"O": 66, "C": 31}}, {"branches": 2, "range_cm-1": [751, 762], "kinetic_energy_percent": {"O": 67, "C": 29}}, {"branches": 6, "range_cm-1": [1055, 1063], "kinetic_energy_percent": {"H": 58, "C": 36}}, {"branches": 12, "range_cm-1": [1396, 1441], "kinetic_energy_percent": {"H": 45, "O": 35, "C": 19}}, {"branches": 6, "range_cm-1": [1546, 1746], "kinetic_energy_percent": {"C": 70, "O": 25}}, {"branches": 6, "range_cm-1": [3059, 3063], "kinetic_energy_percent": {"H": 92}}], "zero_point_energy_meV_per_atom": 154.0, "vibrational_free_energy_meV_per_atom": {"50 K": 154, "100 K": 152, "200 K": 143, "298 K": 128, "600 K": 58, "1000 K": -78}, "vibrational_entropy_J_per_K_mol_atoms": {"50 K": 1.9, "100 K": 5.4, "200 K": 11.7, "298 K": 16.6, "600 K": 27.5, "1000 K": 37.5}, "isochoric_heat_capacity_J_per_K_mol_atoms": {"50 K": 3.3, "100 K": 7.0, "200 K": 11.1, "298 K": 13.4, "600 K": 18.0, "1000 K": 21.1}, "isochoric_specific_heat_at_298_K_J_per_g_K": 0.965, "mean_on_site_force_constant_N_per_m": {"Sc": 270, "H": 223, "C": 926, "O": 423}, "rms_displacement_along_one_axis_at_298_K_Å": {"Sc": 0.125, "H": 0.211, "C": 0.135, "O": 0.177}, "rms_displacement_along_one_axis_at_0_K_Å": {"Sc": 0.05, "H": 0.146, "C": 0.065, "O": 0.079}, "rms_displacement_by_axis_at_298_K_Å": {"Sc": {"c": 0.088, "perpendicular to c": 0.14}, "H": {"c": 0.188, "perpendicular to c": 0.222}, "C": {"c": 0.118, "perpendicular to c": 0.143}, "O": {"c": 0.14, "perpendicular to c": 0.193}}}, "structure": {"cell": {"a": 10.343, "c": 9.05}, "sites": [["Sc", "6b", 0, 0, 0], ["H", "18e", 0.3283, 0, 0.25], ["C", "18e", 0.2223, 0, 0.25], ["O", "36f", 0.0183, 0.1759, 0.372]], "relaxed_in": "r²SCAN+rVV10", "starting_structure": "a measured one from the Crystallography Open Database"}, "ground_state": {"method": "r²SCAN+rVV10", "program": "dft", "energy_above_hull_meV_per_atom": 123, "magnetic_order": "none"}, "notes_on_the_results": {"notes": ["The zone's boundary is listed only where a wave doubles the cell. The softest mode there has 53% of its kinetic energy on O, 29% on Sc and 16% on C.", "The remaining notes are on the crystal's structure and ground state.", "Its volume ends 6% smaller than in the measured structure from which it began. The calculation leaves out thermal and zero-point expansion."]}, "run_times": {"this_property": ["r²SCAN+rVV10 single point (26 atoms, 4×4×4 k-mesh): 14 s on 4 vCPUs (AMD EPYC).", "r²SCAN+rVV10 single point, 67 runs: from 8 s (26 atoms, 4×4×4 k-mesh) to 32 s (52 atoms, 32 k-points) on 16 vCPUs, summing to 20 min.", "r²SCAN DFPT permittivity and Born charges with their ground state (26 atoms, 54 k-points, further k-points of its own for the field's response): 13 s on 16 vCPUs (AMD EPYC).", "phonopy, phonon spectrum and thermal properties from given force constants (26 atoms): 8 s on 4 vCPUs (AMD EPYC).", "phonopy, phonon density of states from given force constants (26 atoms): 4 s on 4 vCPUs (AMD EPYC).", "phonopy, phonon dispersion from given force constants (26 atoms): 3 s on 4 vCPUs (AMD EPYC).", "Together these used 5.3 vCPU-hours."]}}